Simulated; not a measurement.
{"film": "amorphous Ga–Zn oxide (Ga:Zn = 1:2)", "defect": "one added H", "method": "Plane-wave PAW DFT in VASP 6.6.1, with the potentials In_d, Ga_d_GW, Zn, O and H, at 450 eV, in a periodic amorphous cell of about 72 metal atoms, made self-consistent at the one k-point (¼, ¼, ¼). Each run begins with a rough one in PBEsol, which in a charged cell gives a BRMIX warning, as it starts from neutral atoms. Every run is a single point at a structure that r²SCAN relaxed in our DFT code, in a cell that a learned potential had quenched. A defect's structure is a minimum from a search about one site. It needn't be the lowest there, nor its charge the stable one. The cell has one defect for about 100 O, and a uniform background cancels any charge. Its O are matched to the perfect film's by the least movement, which also names any vacant site, and a distance from the defect is from the nearest of that site and its H. r²SCAN and LAK are meta-GGAs, and HSE06 is a screened hybrid. A quadrupole coupling, as NMR sees it, is C_Q = eQV_zz/h, where V_zz is the largest principal value in size of the electric field gradient at the nucleus, with the atoms at rest and no spin. η is that tensor's asymmetry, from 0 to 1, and near 1 the sign of C_Q means little. Q is 2.85783 for ²H, −25.58 for ¹⁷O, 772 for ¹¹⁵In, 107 for ⁷¹Ga and 122 for ⁶⁷Zn, in mb (Pyykkö, Mol. Phys. 116, 1328, 2018), the last good to 8%. The cores are frozen, so their polarisation is left out. The atoms described are any H, any hydroxyl's O, the nearest metal to any H on metal and, where electrons are trapped, the nearby metal or pair of metals whose spheres gain most s electrons in r²SCAN. Beside an H, those must also match the metals that hold the electrons in our DFT code. If that leaves no O or no metal, the most changed one is added, which is that within 4 Å whose 1s level the defect moves most, up or down. In, Ga and Zn count as bonded to O within 2.65, 2.35 and 2.5 Å, and to H within 2.45, 2.2 and 2.25, and H to O within 1.3.", "film's_making": "The film is modelled by 7 cubic, periodic and stoichiometric cells of 156 atoms, with no surface and no hydrogen of their own. A learned potential cooled each from a melt, at 30 K/ps from 1,900 to 700 K, at no pressure. Most compositions were cooled more slowly, but those like this one then tend to crystallise. 1 more of this film's cells was dropped for beginning to crystallise. r²SCAN relaxed the cells to zero pressure, though a cube keeps a shear stress of about 1 GPa, and aged them: it put a vacancy (neutral, and +2) or a proton at each O, or a hydride beside each metal atom, relaxed, undid that and relaxed again, and kept any form that was over 0.04 eV lower with no O–O or metal–metal bond. A wider search can still find lower ones. A sputtered or ALD film isn't made so, and its structure may differ.", "known_errors": "Against PySCF's r²SCAN with all electrons in 11 small molecules, the gradients at In, Ga and Zn were on average 10 to 12% too small with the usual potentials, and 2 to 4% with semicore ones, which free the next s and p shells. With either they were about 4% too small at O, and 3% too large at H. In four cells of amorphous InGaZnO₄, semicore potentials raised In's by 10%, Ga's by 9% and Zn's by 4%. No value here is corrected for that. In five defects' cells with the usual potentials, a cutoff of 600 eV or four k-points moved an element's in r²SCAN by under 1% on average. No larger cell was tried, and no second code has repeated a film.", "lab_check": "Against seven measured couplings of Zn, Ga and O in crystalline oxides and hydroxides, r²SCAN's median miss was 20%, which misses our bar of 15%, LAK's 20% and HSE06's 18%. r²SCAN's were 20 to 26% too small at three Ga, 43% at the one Zn, and up to 17% too large at three O. With semicore potentials, which we tried afterwards, its median miss was 18%. We found none at In or H, or in a film.", "series": "Quadrupole couplings: added H atoms in amorphous Ga–Zn oxide (Ga:Zn = 1:2)", "cell": {"name": "cell 7, site 122", "atoms_with_no_defect": "Ga24 Zn48 O84", "side_Å": 12.62, "film's_density_g/cm³": 5.14}, "charge": "−1", "hydrogen_is": "H on metal", "atoms_within_4_Å_of_the_defect_or_described_below,_by_their_numbers_in_this_cell,_xyz_in_Å": "H 156: 0.00 0.00 0.00; Ga 20: -0.51 -0.10 1.43; O 142: 1.22 -0.29 -1.87; Ga 18: 2.20 0.93 -0.90; O 87: 1.17 2.42 -0.62; O 78: -1.47 -1.70 1.65; O 110: -1.28 1.44 2.16; Zn 68: -0.25 0.32 -2.90; O 94: 0.78 -0.35 2.82; O 130: -1.55 1.55 -1.99; O 109: 1.72 -2.34 0.75; Zn 43: 1.89 -1.99 -1.26; Ga 11: 2.34 -0.96 1.82; O 122: 3.02 0.38 0.70; Zn 65: 0.07 2.79 -2.16; Zn 41: -3.07 1.34 1.10; O 118: -3.58 -0.26 0.07; Zn 55: -3.20 0.46 -1.78; Zn 37: -0.34 -3.29 1.80; Ga 19: -3.15 -1.87 0.95; Zn 54: 0.30 1.75 3.48; O 98: 1.86 2.36 2.53; Zn 59: 2.05 3.29 0.83", "about_this_form": ["This form came from a search for H on metal, which usually isn't the lowest at this charge: in r²SCAN a hydroxyl beside a metal–metal bond is often lower.", "The film doesn't go back once this defect is undone, so its changes include a lasting rearrangement."], "nuclei": [{"nucleus": "²H of atom 156", "is": "an H on metal", "neighbours_(and_how_many_O_each_metal_has)": "Ga at 1.52 Å (3 O); nearest O at 2.26 and 2.76 Å", "C_Q_MHz": {"r²SCAN": 0.081, "LAK": 0.085, "HSE06": 0.081}, "η": {"r²SCAN": 0.09, "LAK": 0.09, "HSE06": 0.1}}, {"nucleus": "¹⁷O of atom 142", "is": "the most changed O within 4 Å", "neighbours_(and_how_many_O_each_metal_has)": "Ga at 1.84 Å (4 O), Zn at 1.89 Å (4 O), Zn at 1.92 Å (4 O); H at 2.26 Å", "from_the_defect_Å": 2.26, "in_the_perfect_film": "Ga at 1.92 Å (4 O), Ga at 1.98 Å (4 O), Zn at 2.02 Å (4 O), Zn at 2.07 Å (4 O)", "moved_from_there_Å": 0.95, "in_the_perfect_film_in_r²SCAN": {"C_Q_MHz": -2.66, "η": 0.74}, "C_Q_MHz": {"r²SCAN": 5.46, "LAK": 5.14, "HSE06": 5.63}, "η": {"r²SCAN": 0.47, "LAK": 0.51, "HSE06": 0.46}}, {"nucleus": "⁷¹Ga of atom 20", "is": "the nearest metal to an H on metal", "neighbours": "O at 1.87, 1.89 and 1.91 Å; H at 1.52 Å; nearest metal Zn at 2.87 Å", "from_the_defect_Å": 1.52, "in_the_perfect_film": "O at 1.81, 1.84, 1.88 and 1.98 Å; nearest metal Zn at 2.77 Å", "moved_from_there_Å": 2.06, "in_the_perfect_film_in_r²SCAN": {"C_Q_MHz": 23.2, "η": 0.48}, "C_Q_MHz": {"r²SCAN": -30.6, "LAK": -30.6, "HSE06": -31.4}, "η": {"r²SCAN": 0.67, "LAK": 0.66, "HSE06": 0.66}}], "other_atoms_within_4_Å": {"columns": "the atom (and its neighbours), its distance from the defect in Å, C_Q in MHz in the perfect film in r²SCAN, the same here in r²SCAN, LAK and HSE06, and η here in r²SCAN", "rows": ["Ga 18 (4 O) 2.55 11.6 8.0 8.0 8.6 0.86", "O 87 (GaZn2) 2.76 4.37 5.72 5.40 5.87 0.11", "O 78 (Ga2Zn, was GaZn2) 2.79 4.87 4.94 4.50 5.17 0.30", "O 110 (GaZn3) 2.89 3.82 4.85 4.44 5.08 0.38", "Zn 68 (4 O) 2.93 20.1 25.7 26.3 26.0 0.69", "O 94 (Ga2Zn2, was GaZn2) 2.95 -3.17 3.05 2.96 3.14 0.78", "O 130 (Zn4, was GaZn3) 2.96 -2.32 6.40 5.93 6.59 0.39", "O 109 (GaZn3, was GaZn2) 3.00 3.84 -3.00 -2.85 -3.13 0.67", "Zn 43 (4 O) 3.02 -13.7 14.7 15.1 15.2 0.80", "Ga 11 (4 O) 3.12 -12.4 12.6 12.7 13.4 0.92", "O 122 (Ga2Zn, was Ga2Zn2) 3.12 4.37 6.62 6.30 6.77 0.39", "Zn 65 (4 O) 3.52 41.0 24.2 24.6 24.2 0.19", "Zn 41 (4 O) 3.53 20.7 15.5 15.7 15.9 0.36", "O 118 (GaZn3) 3.59 -2.08 -2.64 -2.44 -2.78 0.35", "Zn 55 (4 O) 3.69 21.0 -16.7 -16.9 -17.4 0.97", "Zn 37 (5 O, was 4 O) 3.77 14.5 -22.6 -22.9 -23.4 0.64", "Ga 19 (4 O) 3.79 19.8 12.1 12.0 12.6 0.76", "Zn 54 (5 O, was 4 O) 3.91 -15.6 11.8 12.0 12.0 0.19", "O 98 (GaZn2) 3.93 5.12 5.25 5.00 5.39 0.37", "Zn 59 (4 O) 3.97 27.1 35.2 35.9 35.7 0.49"]}, "run_times": ["r²SCAN ground state, with core levels and field gradients, in VASP, 2 runs (156 to 157 atoms): 470 to 551 s each on 16 vCPUs (AMD EPYC).", "LAK ground state, with core levels and field gradients, in VASP (157 atoms): 494 s on 16 vCPUs (Intel Xeon).", "HSE06 ground state, with core levels and field gradients, in VASP (157 atoms): 1,928 s on 16 vCPUs (AMD EPYC)."]}